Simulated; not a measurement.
{"formula": "K3Sc2CrSe6", "space_group": "C2/m", "property": "refractive index and optical absorption", "method": {"name": "r²SCAN+rVV10 by independent particles, moved to HSE06's gap, without excitons, local fields, phonons or spin–orbit coupling", "program": "dft", "known_error": "We have no test on magnets, and in our tests on 54 other crystals with direct gaps over 1.2 eV, it missed the refractive index measured below the gap by 3% on average."}, "notes": ["In a magnet one shift for all transitions is crude, and those within an ion's own shell, which colour many such crystals, are missing.", "HSE06 can open a false gap in a magnetic chalcogenide, pnictide or intermetallic compound of V, Cr, Fe, Co or Ni that is really a metal, or make a real gap far too wide: in one of our tests three times the measured one.", "The onsets share the error of HSE06's gap. In our tests on 44 magnetic insulators of 3d metals, HSE06 missed the measured gap, mostly an edge of absorption, by 0.7 eV on average, and was usually too wide.", "The remaining notes are on the crystal's structure and ground state.", "Without a U, the gap in r²SCAN+rVV10 of a compound with moments on an open d shell can be several times too narrow.", "r²SCAN+rVV10 can choose the wrong magnetic order, or give one to a crystal that really has none."], "caution": "The crystal's structure or ground state is in some doubt; see the notes after the results.", "values": {"refractive_index_at_long_wavelengths": 2.51, "electronic_permittivity": 6.3, "refractive_index_at_589_nm": 2.91, "refractive_index_at_589_nm_by_polarisation": {"perpendicular to the ab plane": 2.55, "along b": 3.09, "along a": 3.09}, "birefringence_at_long_wavelengths": 0.236, "birefringence_at_589_nm": 0.541, "abbe_number": null, "onset_of_direct_absorption_at_1_per_μm_eV": 2.18, "onset_above_band_gap_eV": 0.17, "onset_of_direct_absorption_at_10_per_μm_eV": 2.89, "direct_absorption_at_589_nm_per_μm": 0, "efficiency_of_an_ideal_solar_cell_0.5_μm_thick_by_direct_absorption_percent": 17.4}, "structure": {"cell": {"a": 6.781, "b": 11.748, "c": 7.822, "beta": 106.84}, "sites": [["K", "2a", 0, 0, 0], ["K", "4g", 0, 0.3294, 0], ["Sc", "4h", 0, 0.1662, 0.5], ["Cr", "2d", 0, 0.5, 0.5], ["Se", "4i", 0.2444, 0, 0.6939], ["Se", "8j", 0.2244, 0.3398, 0.6924]], "relaxed_in": "r²SCAN+rVV10", "starting_structure": "a calculated one from the Alexandria database"}, "ground_state": {"method": "r²SCAN+rVV10", "program": "dft", "energy_above_hull_meV_per_atom": 19, "magnetic_order": "ferromagnetic", "kind_of_order_is_decided_in_this_method": false}, "notes_on_the_results": {"notes": ["Every transition is moved up by 0.54 eV, which makes the least direct gap 2.14 eV, as in HSE06. The band gap in HSE06 is 2.00 eV, and without phonons nothing is absorbed between the two.", "The transition across r²SCAN+rVV10's least direct gap, at Γ, is weak: its Kane energy 2|p|²/m is 0.83 eV, as a mean over polarisations. That is summed over the 2 transitions within about 0.03 eV of the lowest. The first transition at that point whose mean Kane energy is 1 eV or more lies 0.77 eV higher.", "Some polarisation reaches 1 per μm at 2.16 eV, and at 2.26 eV all of them do, a spread of 0.10 eV. The first polarisation lies at 21° from a and the last perpendicular to the ab plane, 69° apart.", "Up to 9 eV, the mean ε₂, smoothed by 0.1 eV, has peaks of 6.6 at 3.6 eV, 7.9 at 4.9 eV and 5.4 at 8.2 eV.", "The mean index rises by 0.1262 from 656 to 486 nm, for an Abbe number of 15.2, which doesn't count, since the crystal absorbs at or near those wavelengths.", "The mean indices, the absorption, its onsets and the efficiency are from n and k averaged over the three principal polarisations, whose permittivities are the eigenvalues of the complex tensor. The electronic permittivity is the mean of those eigenvalues in the static limit, and so needn't be the mean index squared.", "Sunlight (AM1.5G) offers 14.5 mA/cm² above the band gap of 2.00 eV, of which a film 500 nm thick on a mirror, with no reflection at its front, absorbs 11.2 by direct transitions. With only the radiative loss of a perfect absorber with that gap, a film's efficiency would be 17.4%.", "The remaining notes are on the crystal's structure and ground state.", "The magnetic order is undecided, since the lowest states are too close to rank with confidence."]}, "run_times": {"this_property": ["HSE06 single point with band energies (12 atoms, 3×3×3 k-mesh, bands at 7 k-points, spin-polarised): 45 s on 16 vCPUs (Intel Xeon).", "r²SCAN+rVV10 single point with independent-particle optics (12 atoms, 160 k-points, 80-point k-mesh for the optics, 151 bands, k·p interpolation between the k-points, spin-polarised): 76 s on 16 vCPUs (Intel Xeon).", "r²SCAN+rVV10 single point with independent-particle optics (12 atoms, 160 k-points, 1 k-point for the optics, 37 empty bands, spin-polarised): 77 s on 16 vCPUs (Intel Xeon).", "Together these used 53 vCPU-minutes."]}}